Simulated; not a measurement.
{"formula": "PuTe", "space_group": "Pm-3m", "property": "magnetic ground state among collinear orders", "method": {"name": "r²SCAN+rVV10", "program": "dft", "known_error": "On compounds of Ce, Yb and the actinides in our tests, it told rightly whether a magnet has a net moment or is an antiferromagnet in 29 of 41, and gave moments to 30 of 43 that have no magnetic order."}, "notes": ["The moments are spins alone, and a site's is that within a sphere whose radius is about 0.4 of its atom's shortest bond.", "The values with spin–orbit coupling rest on a further run, with no atom moved and the spins started along c. All the others leave it out. A small change in an actinide's spin doesn't show that the coupling matters little.", "The polarisation is averaged over about 0.1 eV.", "A real form can lie above another if it is made at high pressure or temperature. DFT can also misrank two forms, as r²SCAN puts rutile above anatase, and hcp Co above bcc.", "A partly filled 5f shell has several states in r²SCAN, and a calculation can end in one that is up to 0.1 eV per atom above the lowest, with another gap and another ranking of the magnetic orders. In our tests, r²SCAN's volumes for metals with moments on plutonium ran from 6% too small to 10% too large.", "The moments on plutonium are the spins alone, without the orbital moment, which opposes the spin and is usually as large or larger. The real moments on plutonium, and their order, may be quite different, and in many such metals they vanish. With five 5f electrons plutonium's real moment is about 1 μB at most, and with six it is zero, so a larger spin here doesn't mean a larger real moment.", "The fillings of the 5f orbitals in these states weren't compared, so some of the difference between them may not be a coupling of the spins.", "r²SCAN+rVV10 can give a metal moments that are too large, or that the real one lacks, and can choose the wrong order."], "caution": "Some of these results are doubtful; see the notes after them.", "structure": {"cell": {"a": 3.807}, "sites": [["Pu", "1a", 0, 0, 0], ["Te", "1b", 0.5, 0.5, 0.5]], "relaxed_in": "r²SCAN+rVV10", "starting_structure": "a calculated one from the Materials Project"}, "values": {"magnetic_order": "ferromagnetic", "kind_of_order_is_decided_in_this_method": true, "net_moment_μB_per_formula_unit": 6.0, "magnetisation_T": 1.27, "site_moments_μB": {"Pu": 5.47, "Te": -0.11}, "spin_polarisation_at_fermi_level_percent": 100, "whole_band_gap_of_the_insulating_spin_eV": 1.25, "with_spin_orbit": {"sizes_of_spin_moments_μB": {"Pu": 5.29}, "net_spin_moment_μB_per_formula_unit": 5.87}, "without_it_on_the_same_k_points": {"sizes_of_spin_moments_μB": {"Pu": 5.47}, "net_spin_moment_μB_per_formula_unit": 6.0}, "list_of_orders": [{"order": "parallel spins", "energy_meV_per_magnetic_atom": 0}, {"order": "spins opposed in 1/6 of the Pu–Pu pairs at 3.81 Å and half at 6.59 Å", "energy_meV_per_magnetic_atom": 49}, {"order": "spins opposed in 1/3 of the Pu–Pu pairs at 3.81 Å and all at 6.59 Å", "energy_meV_per_magnetic_atom": 108}, {"order": "spins opposed in 2/3 of the Pu–Pu pairs at 3.81 Å and none at 6.59 Å", "energy_meV_per_magnetic_atom": 270}]}, "ground_state": {"method": "r²SCAN+rVV10", "program": "dft", "energy_above_hull_meV_per_atom": 29}, "notes_on_the_results": {"notes": ["By their coarse meshes of k-points, the list's energies can be several meV off.", "The crystal lies 29 meV per atom above another structure of this formula, a measured one (COD 1537643) in space group Fm-3m.", "The pairs that Te bridges at over 140° are Pu–Te–Pu at 6.59 Å (180°).", "This is the lowest state found from five collinear starts. The list's distances and energies, per Pu, are from rougher runs with fewer k-points, on the structure relaxed from parallel spins. With the two compared states relaxed and with the full k-points, the best other state of short period (spins opposed in 1/3 of the pairs at 3.81 Å and all at 6.59 Å) lies 84 meV per Pu higher. An order that turns over less often, as with two layers up and two down, or unevenly, as with one spin in four, lies closer to parallel spins, at +36 meV per Pu with the full k-points, but isn't counted as the best other state. The list leaves out further states, from +363 up.", "It is a half-metal, with its gap in the minority spin. DFT can miss strong correlation in the 5f bands of plutonium, so the real states at the Fermi level may be quite different."]}}